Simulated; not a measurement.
{"formula": "BaZr(AsO4)2", "space_group": "P-3", "property": "effective masses", "method": {"name": "r²SCAN without spin–orbit coupling or phonons, as the bare bands' conductivity masses, averaged over each edge's carriers at 300 K", "program": "The DFT code and BoltzTraP2 26.3.1", "known_error": "We have no test on bands as narrow as its holes', whose masses depend strongly on the functional, and whose real carriers often hop as small polarons, while in our tests the electrons' masses of 12 semiconductors were 8% off HSE06's."}, "notes": ["A carrier's mass is the harmonic mean over directions.", "The distance to the next band is the least at one k-point, among the states within 0.1 eV of the edge.", "Coordinates of k are in the reciprocal axes of the conventional cell.", "The remaining notes are on the crystal's structure and ground state.", "The gap in r²SCAN is typically 20 to 30% too narrow, by our tests."], "structure": {"cell": {"a": 5.313, "c": 7.695}, "sites": [["Ba", "1a", 0, 0, 0], ["Zr", "1b", 0, 0, 0.5], ["As", "2d", "1/3", "2/3", 0.2557], ["O", "2d", "1/3", "2/3", 0.0407], ["O", "6g", 0.0805, 0.3361, 0.3307]], "relaxed_in": "r²SCAN", "starting_structure": "a calculated one from the Alexandria database"}, "values": {"electron_mass_mₑ": 1.8, "electron_masses_by_direction_mₑ": {"in the ab plane": 1.4, "along c": 5.1}, "electron_density_of_states_mass_mₑ": 4.0, "effective_density_of_conduction_states_at_300_K_per_cm3": 2e+20, "conduction_bottom_at": "M", "distance_to_the_next_conduction_band_eV": 0.41, "hole_mass_mₑ": 4.9, "hole_masses_by_direction_mₑ": {"in the ab plane": 4.3, "along c": 7.1}, "hole_density_of_states_mass_mₑ": 7.6, "effective_density_of_valence_states_at_300_K_per_cm3": 5.3e+20, "valence_top_at": "near k = (0.33, 0.33, 0.08)", "distance_to_the_next_valence_band_eV": 0.0}, "ground_state": {"method": "r²SCAN", "program": "dft", "energy_above_hull_meV_per_atom": 14, "magnetic_order": "none"}, "notes_on_the_results": {"notes": ["The remaining notes are on the crystal's structure and ground state.", "The crystal lies 14 meV per atom above another structure of this formula, one from the Materials Project in space group C2/m."]}, "run_times": {"this_property": ["r²SCAN single point with band energies, 2 runs (12 atoms, 48 k-points): 6 s (bands at 1 k-point) and 13 s (bands at 52 k-points) on 4 vCPUs (AMD EPYC).", "r²SCAN single point with band energies, 4 runs (12 atoms, 48 k-points): from 14 s (bands at 261 k-points) to 19 s (bands at 320 k-points) on 16 vCPUs (AMD EPYC), summing to 69 s.", "BoltzTraP2, band interpolation and Boltzmann transport (12 atoms, 7 bands, 567 irreducible k-points): 11 s on 4 vCPUs (AMD EPYC).", "Together these used 20 vCPU-minutes."]}}